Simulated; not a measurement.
{"formula": "In3SiF7", "space_group": "Cm", "property": "Raman spectrum", "method": {"name": "harmonic modes at Γ, from force constants by displacements in r²SCAN+rVV10, and Born charges and Raman tensors by perturbation theory in r²SCAN, with Placzek's formula for a powder's areas at 532 nm and 300 K, off resonance", "program": "The DFT code, with our own scripts for the modes, their symmetries and their areas", "known_error": "In our tests on 40 insulators, half of 110 measured Raman lines were met within 1.4%, and nine in ten within 7%; none of those crystals had an imaginary mode at Γ."}, "notes": ["Strongest means of largest area. Widths aren't calculated, and a narrow line may stand taller.", "A mode whose frequency is imaginary or zero has no Raman strength.", "Only a few kinds of bond are examined in naming a mode's motion, so it may also stretch others.", "A negative frequency is an imaginary one.", "Stability away from Γ wasn't calculated.", "The remaining notes are on the crystal's structure and ground state.", "The gap of a halide in r²SCAN+rVV10 is typically 25 to 35% too narrow, by our tests."], "caution": "Some of these results are doubtful; see the notes after them.", "values": {"lines_allowed_by_symmetry": 30, "strongest_line_cm-1": null, "strongest_line_percent_of_area": null, "strongest_line_efficiency_1e-9_per_cm_per_sr": null, "total_efficiency_1e-9_per_cm_per_sr": null, "lines": [{"frequency_cm-1": -56, "symmetry": "A″", "area_percent_of_strongest": null, "kinetic_energy_and_motion": "F 90%; turns SiF₆ groups"}, {"frequency_cm-1": 41, "symmetry": "A″", "area_percent_of_strongest": null, "kinetic_energy_and_motion": "In 80%, F 19%"}, {"frequency_cm-1": 46, "symmetry": "A′", "area_percent_of_strongest": null, "kinetic_energy_and_motion": "In 82%"}, {"frequency_cm-1": 54, "symmetry": "A″", "area_percent_of_strongest": null, "kinetic_energy_and_motion": "In 75%, F 24%"}, {"frequency_cm-1": 61, "symmetry": "A′", "area_percent_of_strongest": null, "kinetic_energy_and_motion": "In 59%, F 35%"}, {"frequency_cm-1": 67, "symmetry": "A″", "area_percent_of_strongest": null, "kinetic_energy_and_motion": "In 54%, F 40%"}, {"frequency_cm-1": 71, "symmetry": "A″", "area_percent_of_strongest": null, "kinetic_energy_and_motion": "In 58%, F 39%"}, {"frequency_cm-1": 75, "symmetry": "A″", "area_percent_of_strongest": null, "kinetic_energy_and_motion": "F 50%, In 50%"}, {"frequency_cm-1": 83, "symmetry": "A′", "area_percent_of_strongest": null, "kinetic_energy_and_motion": "In 54%, F 40%"}, {"frequency_cm-1": 89, "symmetry": "A′", "area_percent_of_strongest": null, "kinetic_energy_and_motion": "F 74%, In 23%"}, {"frequency_cm-1": 92, "symmetry": "A′", "area_percent_of_strongest": null, "kinetic_energy_and_motion": "F 56%, In 42%"}, {"frequency_cm-1": 123, "symmetry": "A′", "area_percent_of_strongest": null, "kinetic_energy_and_motion": "In 80%, F 20%"}, {"frequency_cm-1": 150, "symmetry": "A′", "area_percent_of_strongest": null, "kinetic_energy_and_motion": "F 83%, In 16%"}, {"frequency_cm-1": 200, "symmetry": "A″", "area_percent_of_strongest": null, "kinetic_energy_and_motion": "F 96%; stretches In–F"}, {"frequency_cm-1": 227, "symmetry": "A′", "area_percent_of_strongest": null, "kinetic_energy_and_motion": "F 92%; stretches In–F"}, {"frequency_cm-1": 245, "symmetry": "A″", "area_percent_of_strongest": null, "kinetic_energy_and_motion": "F 100%; bends SiF₆ groups"}, {"frequency_cm-1": 258, "symmetry": "A′", "area_percent_of_strongest": null, "kinetic_energy_and_motion": "F 100%; bends SiF₆ groups"}, {"frequency_cm-1": 258, "symmetry": "A″", "area_percent_of_strongest": null, "kinetic_energy_and_motion": "F 100%; bends SiF₆ groups"}, {"frequency_cm-1": 378, "symmetry": "A″", "area_percent_of_strongest": null, "kinetic_energy_and_motion": "F 100%; bends SiF₆ groups"}, {"frequency_cm-1": 382, "symmetry": "A′", "area_percent_of_strongest": null, "kinetic_energy_and_motion": "F 100%; bends SiF₆ groups"}, {"frequency_cm-1": 386, "symmetry": "A′", "area_percent_of_strongest": null, "kinetic_energy_and_motion": "F 100%; bends SiF₆ groups"}, {"frequency_cm-1": 439, "symmetry": "A″", "area_percent_of_strongest": null, "kinetic_energy_and_motion": "F 97%; stretches Si–F antisymmetrically"}, {"frequency_cm-1": 447, "symmetry": "A′", "area_percent_of_strongest": null, "kinetic_energy_and_motion": "F 99%; stretches Si–F antisymmetrically"}, {"frequency_cm-1": 460, "symmetry": "A′", "area_percent_of_strongest": null, "kinetic_energy_and_motion": "F 80%, Si 20%; bends SiF₆ groups"}, {"frequency_cm-1": 463, "symmetry": "A′", "area_percent_of_strongest": null, "kinetic_energy_and_motion": "F 78%, Si 22%; bends SiF₆ groups"}, {"frequency_cm-1": 465, "symmetry": "A″", "area_percent_of_strongest": null, "kinetic_energy_and_motion": "F 78%, Si 21%; bends SiF₆ groups"}, {"frequency_cm-1": 636, "symmetry": "A′", "area_percent_of_strongest": null, "kinetic_energy_and_motion": "F 87%; stretches Si–F"}, {"frequency_cm-1": 701, "symmetry": "A′", "area_percent_of_strongest": null, "kinetic_energy_and_motion": "Si 59%, F 40%; stretches Si–F antisymmetrically"}, {"frequency_cm-1": 705, "symmetry": "A″", "area_percent_of_strongest": null, "kinetic_energy_and_motion": "Si 59%, F 41%; stretches Si–F antisymmetrically"}, {"frequency_cm-1": 708, "symmetry": "A′", "area_percent_of_strongest": null, "kinetic_energy_and_motion": "Si 51%, F 49%; stretches Si–F antisymmetrically"}], "optical_modes_by_where_symmetry_allows_them": {"Raman and infrared": "17A′ + 13A″"}, "mean_electronic_permittivity": 3.86}, "structure": {"cell": {"a": 7.763, "b": 7.684, "c": 6.874, "beta": 116.73}, "sites": [["In", "2a", 0, 0, 0], ["In", "4b", 0.0281, 0.2422, 0.5516], ["Si", "2a", 0.5291, 0, 0.1073], ["F", "2a", 0.0543, 0, 0.3566], ["F", "2a", 0.3946, 0, 0.2496], ["F", "2a", 0.6687, 0, 0.9796], ["F", "4b", 0.1719, 0.3427, 0.2835], ["F", "4b", 0.3864, 0.1563, 0.9444]], "relaxed_in": "r²SCAN+rVV10", "starting_structure": "a calculated one from the Alexandria database"}, "ground_state": {"method": "r²SCAN+rVV10", "program": "dft", "energy_above_hull_meV_per_atom": 32, "magnetic_order": "none"}, "notes_on_the_results": {"notes": ["Its lines under 50 cm⁻¹ aren't counted among the strongest, in the shares or in the efficiencies. They lie close to the laser's own line, and their areas go nearly as the inverse square of an unsure frequency. As calculated, and in percent of the strongest line above 50 cm⁻¹, those areas are 413 at 41 and 131 at 46 cm⁻¹.", "By the unsettled areas, the line of largest area above 50 cm⁻¹, at 61 cm⁻¹ and of symmetry A′, has an efficiency of 243 × 10⁻⁹ per cm and steradian, and 18% of the area of all the transverse lines above 50 cm⁻¹. Together, they have 1372 × 10⁻⁹ per cm and steradian.", "The line at 89 cm⁻¹ is 67% as strong as the strongest, so the calculation's error could make them change places.", "No strongest line or area counts as a value, since the structure is unstable as calculated.", "In the vibration at 61 cm⁻¹, with the largest move of an atom taken as 0.1 Å, the first-order changes of length include −0.06 to +0.12 Å for In–F (2.29 to 2.72 Å long, and changing most at 2.62).", "For the three strongest lines above 50 cm⁻¹ by the unsettled areas, the sites with at least 15% of the kinetic energy are: In2 (47%) in the A′ line at 61 cm⁻¹; F3 (29%), F4 (28%) and In2 (16%) in the A′ line at 89 cm⁻¹; In1 (32%) and In2 (21%) in the A″ line at 67 cm⁻¹. An element's sites are numbered in the structure's order.", "With a least direct gap of only 2.70 eV in r²SCAN+rVV10, the Raman strengths are rough, and in our test a gap of 1.2 eV gave ZnO the wrong strongest line. They grow fast as a gap narrows, so any error in the gap shows in them, and a laser of 2.33 eV that is near the real gap, or above it, gives other strengths, by resonance.", "An imaginary frequency means that in r²SCAN+rVV10 the crystal would distort along that vibration. Moving the atoms along the vibration at 56i cm⁻¹ would lower the space group to P1.", "Polar modes are given at their transverse frequencies, with only the Raman area that is scattered within about 15 cm⁻¹ of those. Their longitudinal and oblique waves scatter at other frequencies, up to 763 cm⁻¹, and are left out of the lines, the total and the shares."]}, "run_times": {"this_property": ["r²SCAN+rVV10 finite-difference Γ-point phonons with their ground state (11 atoms, 100 k-points): 99 s on 16 vCPUs (AMD EPYC).", "r²SCAN DFPT permittivity and Born charges with their ground state (11 atoms, 100 k-points, further k-points of its own for the field's response): 39 s on 16 vCPUs (AMD EPYC).", "r²SCAN DFPT Raman tensors and χ⁽²⁾ with their ground state (11 atoms, 100 k-points, further k-points of its own for the field's response): 5.1 min on 16 vCPUs (Intel Xeon).", "Together these used 2.0 vCPU-hours."]}}